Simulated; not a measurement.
{"formula": "VMoSe4", "space_group": "P-6m2", "property": "effective masses", "method": {"name": "r²SCAN+rVV10 without spin–orbit coupling or phonons, as the bare bands' conductivity masses, averaged over each edge's carriers at 300 K", "program": "The DFT code and BoltzTraP2 26.3.1", "known_error": "We have no test on magnets, whose masses depend strongly on the functional."}, "notes": ["A carrier's mass is the harmonic mean over directions.", "The distance to the next band is the least at one k-point, among the states within 0.1 eV of the edge.", "A density-of-states mass is that of one band with both spins which would hold as many carriers.", "The moments are held in their order, which a real crystal may have lost at 300 K. Another order, even of nearly the same energy, can halve or double a heavy mass.", "Values are capped at 50 mₑ. A heavier mass is only rough, and the interpolation's noise can make it far too light.", "Coordinates of k are in the reciprocal axes of the conventional cell.", "The remaining notes are on the crystal's structure and ground state.", "r²SCAN+rVV10 can choose the wrong magnetic order, or give one to a crystal that really has none."], "caution": "Some of these results are doubtful; see the notes after them.", "values": {"electron_mass_mₑ": 1.2, "electron_masses_by_direction_mₑ": {"in the ab plane": 0.84, "along c": "over 50"}, "electron_density_of_states_mass_mₑ": 4.5, "effective_density_of_conduction_states_at_300_K_per_cm3": 2.4e+20, "conduction_bottom_at": "near k = (0.43, 0, 0)", "distance_to_the_next_conduction_band_of_its_spin_eV": 1.0, "distance_to_the_conduction_bottom_of_the_other_spin_eV": 0.04, "hole_mass_mₑ": 1.3, "hole_masses_by_direction_mₑ": {"in the ab plane": 1.1, "along c": 1.9}, "hole_density_of_states_mass_mₑ": 1.2, "effective_density_of_valence_states_at_300_K_per_cm3": 3.5e+19, "valence_top_at": "A", "distance_to_the_next_valence_band_of_its_spin_eV": 0.27, "distance_to_the_valence_top_of_the_other_spin_eV": 0.01}, "structure": {"cell": {"a": 3.318, "c": 12.968}, "sites": [["V", "1a", 0, 0, 0], ["Mo", "1d", "1/3", "2/3", 0.5], ["Se", "2g", 0, 0, 0.3725], ["Se", "2h", "1/3", "2/3", 0.1223]], "relaxed_in": "r²SCAN+rVV10", "starting_structure": "a calculated one from the Open Quantum Materials Database"}, "ground_state": {"method": "r²SCAN+rVV10", "program": "dft", "energy_above_hull_meV_per_atom": 3, "magnetic_order": "ferromagnetic", "kind_of_order_is_decided_in_this_method": false}, "notes_on_the_results": {"notes": ["Electrons, whose edge lies at a point near k = (0.43, 0, 0): 0.84 mₑ in the ab plane and 62 along c, with a harmonic mean of 1.25. Their density-of-states mass, that of one band with both spins which would hold as many carriers as all their valleys do, is 4.51 mₑ. At the edge's own wavevector, the next band of its spin lies 1.61 eV higher. Among the states within 0.1 eV of the edge, that vertical distance falls to about 1.00 eV. The other spin's edge lies about 0.04 eV higher.", "HSE06 puts the conduction bottom at K, so the electrons' masses may differ from these.", "The gap of these bands, 0.10 eV, is well under HSE06's, 0.30, but HSE06 can overstate the gaps of such compounds, so either may be the nearer.", "The real crystal may be a metal, without these band edges.", "The remaining notes are on the crystal's structure and ground state.", "The magnetic order is undecided, since the lowest states are too close to rank with confidence.", "Calculated moments can open a gap as narrow as this crystal's in one that is really a metal, as r²SCAN's do in TaSe₂, though a real gap may also be wider."]}, "run_times": {"this_property": ["r²SCAN+rVV10 single point with band energies, 5 runs (6 atoms, 484 k-points, spin-polarised): from 12 s (bands at 60 k-points) to 31 s (bands at 320 k-points) on 16 vCPUs (AMD EPYC), summing to 96 s.", "r²SCAN+rVV10 single point with band energies (6 atoms, 484 k-points, bands at 1 k-point, spin-polarised): 21 s on 4 vCPUs (AMD EPYC).", "BoltzTraP2, band interpolation and Boltzmann transport (6 atoms, 5 bands, 376 irreducible k-points): 9 s on 4 vCPUs (AMD EPYC).", "Together these used 28 vCPU-minutes."]}}